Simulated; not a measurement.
{"property": "capture of carriers at a defect's level", "host": "β-Ga₂O₃", "formula": "Ga2O3", "space_group": "C2/m", "defect": "C on a site of O next to Cl on a site of O", "symbol": "C_O–Cl_O", "level": "(+3/+2)", "lies_on": "site 1 of O's 3 kinds (3 Ga at a mean 1.91 Å in the crystal) and site 3 of O's 3 kinds (3 Ga at a mean 1.87 Å in the crystal)", "method": "Every value is calculated by DFT, and not measured, in our plane-wave PAW DFT code. Each is under its method's name: the screened hybrid HSE06; DD-r²SCAN, which is r²SCAN with a share of 1/ε∞ = 0.265 of unscreened exact exchange; the middle-range hybrid HISS; or plain r²SCAN, whose gap is too narrow. The cell has 170 sites, on r²SCAN's lattice, with one mean-value k-point and smooth cutoffs centred on 510 eV (HSE06 and HISS) and 540 eV (DD-r²SCAN and r²SCAN). Each charge's start came from a search of many sites, shapes and spins in r²SCAN and HSE06, on an earlier build. HSE06 relaxed those starts. To find two states that a downhill path joins, one charge's structure is then given the other charge and relaxed. Each method relaxed both states at those spins, and followed each along the line through the minima, with closed shells kept unpolarised. Lower electronic states were searched for at both minima's structures, and not at the other points. The points take a looser SCF tolerance than the default, which moved a test's energy by under 0.2 meV. Where the carrier leaves its orbital on the defect, the difference of the two curves is extended as a straight line. Levels have Kumagai and Oba's correction (Phys. Rev. B 89, 195205), and count from that method's own band edges. The ions beyond the cell are added, as a second vibration that a point charge displaces, to the relaxation energies, Huang–Rhys factors, light, barriers and cross-sections. Cross-sections follow Alkauskas, Yan and Van de Walle (Phys. Rev. B 90, 075202), on each method's anharmonic curves. All take HSE06's electron–phonon coupling with the bands within 26 meV of the edge, uncorrected for the cell's charge, and a point charge's Sommerfeld factor at HSE06's harmonic mean mass. That analysis is by our own code. There is no spin–orbit coupling, dispersion term, vibrational entropy or narrowing of the gap by vibrations.", "lab_check": {"result": "This kind missed most of the marks that were set before it was compared with measurements. Only its levels passed. The figures are HSE06's, mostly for Si, Ge and GaN, and no gate oxide or silicon nitride was checked.", "levels": "Passed in HSE06 and DD-r²SCAN, and missed in the other two. 55 of 57 were found, and missed by 0.13 eV on average (10% of the gap), and by up to 0.67. DD-r²SCAN's missed by 0.13, HISS's by 0.18 and r²SCAN's by 0.28. Differences within a host missed by 0.14 eV, which is 90% of their mean size, though those over 0.2 eV had the right sign in 93% of pairs. The only three in oxides (Ga₂O₃ and ZnO) were all about 0.4 eV too shallow (34 to 71% of their depth). HSE06's gaps of GaN and AlN are 8% too narrow, and the other hybrids' 5 to 16% too wide. Oxides' gaps may be further off.", "relaxation_energies": "Missed. 20 were too large by 0.17 eV on average (53% of the measured mean), as an offset and not a factor, and the other hybrids' were larger still. In GaN about 0.07 eV of that comes from how the measured ones are defined. Changes within a host were good to 28%, and those over 0.1 eV had the right sign in 96% of pairs. Ten phonon energies were 37% too low, largely as they leave out the ions beyond the cell.", "light": "Missed. All 16 energies were too low, by 0.45 eV on average (17%; DD-r²SCAN's missed by 12% and HISS's by 11%) and by up to 1.3 in ZnO, though changes over 0.2 eV within a host all had the right sign. Ten widths in GaN were within 11% on average, but their order was unreliable.", "cross_sections": "Missed badly. 30 of 44 got a value. The 16 that release under three times their relaxation energy were off by a median factor of 10, and by up to 10⁵. The other 14 were off by a median factor of about 6,000, and by up to 10¹⁰ or more, nearly all too low, as were all 7 at attractive centres.", "barriers": "Missed. The cross-sections' own had a value for only 11, which missed by 0.02 eV on average, or as much as their size. Of the 16 classical barriers on the curves, 8 were under 0.1 eV, and the rest were 0.12 to 2.3 eV. So a high barrier or a small cross-section here doesn't show that the real capture is slow."}, "known_error": "A random sample, of 69 levels of 25 defects, was repeated in HSE06 in a cell about twice as large, at one k-point. In gaps over 2 eV the levels moved by 0.3% of the gap on average, the relaxation energies by 1.5% of their mean and the barriers by 5% of theirs. In narrower gaps those were 1.3%, 7% and 27%, the last mostly in a few cases. Cross-sections typically moved under twofold, but at worst by over 10⁵ (in Ge). By the later, fuller set of those repeats, about one in nine distances between the minima, and one in seven Huang–Rhys factors, moved by 10% or more. Searching 26 crossings in all coordinates changed their barriers by about 20% of their mean, and lowered 5 by over 0.1 eV. In a small cell, VASP's HSE06 repeated 172 sums of the two relaxation energies to 0.3% of their mean in the wider gaps, and to 0.5% in the narrower. In one more it ended in another electronic state, and was 55% higher. A barrier that rests on an extended curve is rough. Searching 61 defects again, with three times the random moves, found a lower state at 7 of their 183 stable charges (4%).", "definitions": "Q is the mass-weighted distance along the straight line from the higher charge's minimum (x = 0) to the lower's (x = 1). A charge's relaxation energy is its energy at the other's structure above its own minimum. Its phonon energy is from the cell's curvature along Q about that minimum, and its Huang–Rhys factor counts the phonons in its relaxation. A barrier on the curves is the least classical energy at which the two states meet, with the carrier at its band's edge. Tunnelling or a crossing off the line can make a real activation energy far lower, and a repulsive centre's field adds to it. Marcus's is (released − λ)²/4λ, for the mean relaxation energy λ, where the two are within twofold. A capture is inverted if it releases more than the final charge's relaxation energy. Light's energies are vertical ones, between the level and that band's edge. They're given where they lie in the gap and both charges keep the carrier on the defect, and don't show that it glows. A width is at half height, for a Gaussian. It takes one vibration along the line for all those in the cell, and so is narrower than they would give wherever soft and stiff ones both take part. A cross-section is for direct capture by many phonons alone, into one final structure, and is the coefficient over √(3kT/m), with the density-of-states mass. It leaves out capture through excited or hydrogen-like states, other vibrations, Auger capture and light, so a real one can be far larger. The carrier is taken to be in its band, though many oxides trap holes by themselves. A host's atom between the sites, with an empty site beside it, has sometimes just swung aside by about 1 Å, with its bonds whole. A small v is a vacancy.", "notes_with_values_in_HSE06_unless_they_name_another_method": ["In this host HSE06 traps a hole with no defect, about 0.24 eV from its band's edge. So a defect binds one only by as much as its level is deeper than that.", "Some of these results are doubtful; see the notes after them."], "band_gap_eV": {"HSE06": 4.21, "DD-r²SCAN": 5.54, "HISS": 5.39, "r²SCAN": 3.02}, "level_above_valence_band_eV": {"HSE06": 1.22, "DD-r²SCAN": 1.79, "HISS": 1.79, "r²SCAN": 0.32}, "distance_between_the_minima_u½Å": {"HSE06": 3.79, "DD-r²SCAN": 3.63, "HISS": 3.49, "r²SCAN": 3.78}, "longest_move_of_an_atom_Å": {"HSE06": 0.27, "DD-r²SCAN": 0.26, "HISS": 0.26, "r²SCAN": 0.27}, "part_of_each_relaxation_energy_from_ions_beyond_the_cell_eV": 0.3, "states": [{"charge": 3, "net_spin_μB": 0, "structure_in_HSE06": "One C lies between the sites, with 1 O at 1.29 Å and 2 Ga at 1.95 to 2.06 Å. One Cl lies 0.39 Å from a 3-fold site of O, with 3 Ga at 2.31 to 2.44 Å and 5 O at 2.90 to 2.98 Å. A 3-fold site of O is empty, 1.07 Å from the C and 2.80 Å from the Cl. Those two atoms are 3.37 Å apart. Of the host's other atoms, these have drawn apart: Ga–O from 1.94 to 2.61 Å.", "relaxation_energy_eV": {"HSE06": 1.41, "DD-r²SCAN": 1.51, "HISS": 1.59, "r²SCAN": 1.13}, "phonon_energy_meV": {"HSE06": 26, "DD-r²SCAN": 29, "HISS": 30, "r²SCAN": 24}, "Huang_Rhys_factor": {"HSE06": 46.0, "DD-r²SCAN": 46.0, "HISS": 46.0, "r²SCAN": 38.0}}, {"charge": 2, "net_spin_μB": 1, "structure_in_HSE06": "One C lies 0.85 Å from a 3-fold site of O, with 1 O at 1.43 Å and 3 Ga at 1.91 to 2.26 Å. One Cl lies 0.36 Å from a 3-fold site of O, with 3 Ga at 2.26 to 2.42 Å and 5 O at 2.89 to 2.93 Å. Those two atoms are 3.40 Å apart.", "relaxation_energy_eV": {"HSE06": 1.59, "DD-r²SCAN": 1.65, "HISS": 1.68, "r²SCAN": 1.48}, "phonon_energy_meV": {"HSE06": 29, "DD-r²SCAN": 30, "HISS": 32, "r²SCAN": 27}, "Huang_Rhys_factor": {"HSE06": 49.0, "DD-r²SCAN": 48.0, "HISS": 47.0, "r²SCAN": 47.0}}], "electron_capture": {"reaction": "C_O–Cl_O(+3) + e⁻ → C_O–Cl_O(+2)", "centre": "attractive", "energy_released_eV": {"HSE06": 2.98, "DD-r²SCAN": 3.75, "HISS": 3.6, "r²SCAN": 2.7}, "barrier_rests_on_an_extended_curve_in": "HSE06 and r²SCAN", "Marcus's_barrier_eV": {"HSE06": 0.37, "DD-r²SCAN": 0.75, "HISS": 0.59, "r²SCAN": 0.37}, "emitted_light_eV": {"HSE06": 1.39, "DD-r²SCAN": 2.1, "HISS": 1.93, "r²SCAN": 1.23}, "its_width_at_0_K_eV": {"HSE06": 0.56, "DD-r²SCAN": 0.58, "HISS": 0.59, "r²SCAN": 0.55}, "absorbed_light_that_frees_the_carrier_eV": {"DD-r²SCAN": 5.26, "HISS": 5.19}, "doubts_on_the_cross_section": "With the coupling at C_O–Cl_O(+3) instead, HSE06 gives 3.2e-19 cm². An attractive centre often captures much faster through its hydrogen-like states.", "direct_multiphonon_cross_section_at_300_K_cm²": {"HSE06": 1.3e-17, "DD-r²SCAN": 5.8e-22, "HISS": 1.2e-20, "r²SCAN": 7.6e-17}, "its_range_among_the_hybrids_in_decades": 4.4, "in_HSE06": {"coupling_eV_per_u½Å": 0.016, "coupling_taken_at": "C_O–Cl_O(+2)", "Sommerfeld_factor_at_300_K": 23.0, "coefficient_at_300_K_cm³_per_s": 3e-10, "cross_section_cm²": {"150 K": 2.1e-18, "450 K": 6.3e-17}, "its_activation_energy_near_300_K_eV": 0.09}}, "hole_capture": {"reaction": "C_O–Cl_O(+2) + h⁺ → C_O–Cl_O(+3)", "centre": "repulsive", "energy_released_eV": {"HSE06": 1.22, "DD-r²SCAN": 1.79, "HISS": 1.79, "r²SCAN": 0.32}, "barrier_on_the_curves_eV": {"HSE06": 0.01, "DD-r²SCAN": 0.02, "HISS": 0.01}, "Marcus's_barrier_eV": {"HSE06": 0.01, "DD-r²SCAN": 0.01, "HISS": 0.0, "r²SCAN": 0.19}, "emitted_light_eV": {"DD-r²SCAN": 0.28, "HISS": 0.2}, "absorbed_light_that_frees_the_carrier_eV": {"HSE06": 2.82, "DD-r²SCAN": 3.44, "HISS": 3.47, "r²SCAN": 1.79}, "doubts_on_the_cross_section": "A point charge overstates the repulsion of so heavy or weakly screened a carrier.", "direct_multiphonon_cross_section_at_300_K_cm²": {"HSE06": 3.3e-24, "DD-r²SCAN": 2.6e-24, "HISS": 3e-24, "r²SCAN": "under 1e-24"}, "its_range_among_the_hybrids_in_decades": 0.1, "in_HSE06": {"coupling_eV_per_u½Å": 0.0051, "coupling_taken_at": "C_O–Cl_O(+3)", "Sommerfeld_factor_at_300_K": 2.8e-09, "coefficient_at_300_K_cm³_per_s": 2e-17, "cross_section_cm²": {"150 K": "under 1e-24", "450 K": 4.6e-23}, "its_activation_energy_near_300_K_eV": 0.18}}, "agreement_between_methods": {"the_level_lies": {"in the gap's lower half": "HSE06, DD-r²SCAN, HISS and r²SCAN"}, "the_lower_barrier_on_the_curves_is": {"the hole's": "HSE06, DD-r²SCAN, HISS and r²SCAN"}, "the_electron's_capture_is": {"inverted": "HSE06, DD-r²SCAN, HISS and r²SCAN"}, "the_hole's_capture_is": {"not inverted": "HSE06 and r²SCAN", "inverted": "DD-r²SCAN and HISS"}, "range_of_λ_among_the_hybrids_as_percent_of_its_mean": 8}, "atoms_in_HSE06": {"orbital_that_takes_the_carrier": "By Löwdin's projections at x = 0.5 and one k-point, which can make like atoms differ, it has 55% on C1 (mostly p), 11% on O1 (mostly p) and 6% on Ga3 (mostly p), and 1% on the half of the atoms that is furthest from the defect.", "bonds_and_near_distances_that_change_most_Å_from_+3_to_+2": ["Ga3–C1 2.707 → 2.265", "O1–C1 1.293 → 1.432", "Ga6–O1 2.086 → 2.002", "Ga7–O2 2.058 → 1.991", "Ga3–O4 1.852 → 1.913", "Ga1–C1 2.062 → 2.004"], "columns": "atom | place at x = 0, in Å from the defect's middle | move to x = 1, in Å | moments at x = 0 and 1, in μB | Bader charges likewise", "nearest_atoms": ["C1 | 0.31 0.50 1.25 | 0.20 0.01 -0.17 | 0.00 0.49 | 0.17 -0.39", "Cl1 | -0.97 -1.00 -1.48 | -0.05 -0.02 -0.07 | 0.00 0.01 | -0.64 -0.63", "O1 | 0.40 0.58 2.54 | -0.06 -0.03 -0.04 | 0.00 0.09 | -1.28 -1.24", "Ga1 | -0.34 2.04 0.04 | 0.04 -0.02 -0.01 | 0.00 0.04 | 1.85 1.83", "Ga2 | -0.16 -1.30 0.66 | 0.01 0.09 -0.13 | 0.00 0.04 | 1.77 1.74", "Ga3 | 2.92 0.49 0.51 | -0.19 0.01 0.07 | 0.00 0.10 | 1.99 1.96", "Ga4 | -0.40 0.65 -3.11 | 0.01 0.01 -0.01 | 0.00 0.00 | 2.02 2.02", "Ga5 | -0.38 -2.69 -3.14 | 0.00 -0.01 -0.01 | 0.00 0.00 | 2.02 2.02", "O2 | 2.48 -0.99 1.90 | 0.01 -0.08 0.08 | 0.00 0.05 | -1.33 -1.33", "O3 | 2.49 1.99 1.92 | 0.01 0.07 0.06 | 0.00 0.04 | -1.32 -1.32", "Ga6 | 1.34 -1.11 3.31 | -0.12 0.05 -0.03 | 0.00 0.01 | 1.96 1.96", "O4 | 4.62 0.48 1.23 | -0.10 0.00 0.01 | 0.00 0.00 | -1.35 -1.35", "Ga7 | 4.40 -1.05 2.64 | -0.04 0.00 0.02 | 0.00 0.00 | 2.05 2.05"]}, "curves_in_HSE06": {"columns": "x | Q in u½Å | the cell's energy in eV above its own minimum, of C_O–Cl_O(+3) | of C_O–Cl_O(+2). Brackets mark a point that the curve leaves out, as one charge's electrons are changing their state there or before it, and a dash one that wasn't obtained.", "points": ["-1.51 | -5.72 | 2.587 | –", "-1.09 | -4.14 | 1.389 | –", "-0.71 | -2.69 | 0.595 | (3.338)", "-0.34 | -1.31 | 0.142 | 2.252", "0.00 | 0.00 | 0.000 | 1.296", "0.25 | 0.95 | 0.074 | 0.746", "0.50 | 1.90 | 0.293 | 0.339", "0.75 | 2.84 | 0.645 | 0.086", "1.00 | 3.79 | 1.114 | 0.000", "1.32 | 5.00 | 1.850 | 0.149", "1.64 | 6.21 | (2.694) | 0.616", "1.95 | 7.38 | (3.605) | 1.427", "2.25 | 8.53 | – | 2.649"]}, "host_crystal": {"primitive_cell_Å": ["0.0000 3.0398 0.0000", "-1.3888 0.0000 5.6410", "6.1283 -1.5199 0.0022"], "supercell_matrix": [[-2, -2, -1], [-4, 1, 0], [1, -1, -2]], "nearest_image_Å": 12.6, "means_over_directions_in_r²SCAN": {"optical_permittivity": 3.78, "static_permittivity": 11.0, "mean_longitudinal_optical_phonon_meV": 80}, "masses_of_one_band_and_valley_in_HSE06": {"electron": {"density_of_states": 0.27, "harmonic_mean": 0.27}, "hole": {"density_of_states": 3.7, "harmonic_mean": 3.6}}}, "notes_on_the_results": {"notes_with_values_in_HSE06_unless_they_name_another_method": ["This C_O–Cl_O(+3) lies 1.08 eV above the lowest that was found at that charge, which lies on site 1 of O's 3 kinds (3 Ga at a mean 1.91 Å in the crystal) and site 1 of O's 3 kinds (3 Ga at a mean 1.91 Å in the crystal). The level between the two charges' lowest states, which needs a change of site, is at 2.31 eV from the valence band's edge.", "In C_O–Cl_O(+3), C has left its site.", "C_O–Cl_O(+3) is never the lowest charge (a negative U), by at least 0.06 eV: +5 and +1 are equal at 2.00 eV from the valence band's edge, though their lowest states and its own aren't all on one kind of site.", "At the other charge's structure C_O–Cl_O(+3) has a lower electronic state than the one whose values are given: by 0.11 eV in DD-r²SCAN (net spin 0 μB) and 0.06 eV in HISS (net spin 0 μB).", "C_O–Cl_O(+2) is never the lowest charge (a negative U), by at least 0.36 eV: +5 and +1 are equal at 2.00 eV from the valence band's edge, though their lowest states and its own aren't all on one kind of site.", "In the search for starts this pair at +3 and +2 lay above its separated parts at every Fermi level, so there it isn't bound, and would last only while they can't move."]}, "run_times": ["HSE06 relaxation and search for lower electronic states in our DFT code, 4 runs (170 atoms): 25 to 28 s each on one H100.", "HSE06 in our DFT code: both charges' relaxations, the points of both curves, and the searches for lower electronic states (170 atoms): 214 s on one H100.", "HSE06 relaxation of the perfect supercell, and band edges in the primitive cell, in our DFT code (170 atoms): 19 s on one H200.", "HSE06 electron–phonon couplings with the band edges in our DFT code (170 atoms): 186 s on one H100.", "DD-r²SCAN in our DFT code: both charges' relaxations, the points of both curves, and the searches for lower electronic states (170 atoms): 319 s on one H100.", "DD-r²SCAN relaxation of the perfect supercell, and band edges in the primitive cell, in our DFT code (170 atoms): 17 s on one H200.", "HISS in our DFT code: both charges' relaxations, the points of both curves, and the searches for lower electronic states (170 atoms): 375 s on one H100.", "HISS relaxation of the perfect supercell, and band edges in the primitive cell, in our DFT code (170 atoms): 51 s on one H200.", "r²SCAN in our DFT code: both charges' relaxations, the points of both curves, and the searches for lower electronic states (170 atoms): 2,051 s on 32 vCPUs (Intel Xeon Platinum 8375C).", "r²SCAN relaxation of the perfect supercell, and band edges in the primitive cell, in our DFT code (170 atoms): 20 s on 32 vCPUs (AMD EPYC)."]}